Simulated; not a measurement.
{"formula": "CaCu8Zn3", "space_group": "P3m1", "property": "plasma frequency and Fermi velocity", "method": {"name": "r²SCAN", "program": "The DFT code and BoltzTraP2 26.3.1", "known_error": "In our tests on 28 metals, its plasma frequencies missed the measured ones by 13% in the median and were mostly too high, most of all in the magnets Fe and FeSn, at 1.7 and 2.6 times the measured."}, "notes": ["BoltzTraP2 interpolated the bands from 7947 irreducible k-points. The sums over the Fermi surface are at 300 K, without spin–orbit coupling. The plasma frequency is Drude's, unscreened. All electrons are taken to have one mean free path λ, which isn't calculated. Correlations that make electrons heavier are left out."], "structure": {"cell": {"a": 4.867, "c": 8.047}, "sites": [["Ca", "1a", 0, 0, 0], ["Cu", "1b", "1/3", "2/3", 0.064], ["Cu", "1b", "1/3", "2/3", 0.5658], ["Cu", "3d", 0.1655, 0.8345, 0.3222], ["Cu", "3d", 0.503, 0.497, 0.802], ["Zn", "1a", 0, 0, 0.6041], ["Zn", "1c", "2/3", "1/3", 0.1776], ["Zn", "1c", "2/3", "1/3", 0.5134]], "relaxed_in": "r²SCAN", "starting_structure": "a calculated one from the Alexandria database"}, "values": {"plasma_frequency_eV": 4.85, "rms_fermi_velocity_1e5_m_per_s": 6.16, "resistivity_times_mean_free_path_1e-16_ohm_m2": 14.0, "lowest_plasma_frequency_eV": 4.82, "highest_plasma_frequency_eV": 4.87, "resistivity_times_mean_free_path_along_best_axis_1e-16_ohm_m2": 13.8, "resistivity_times_mean_free_path_along_worst_axis_1e-16_ohm_m2": 14.1}, "ground_state": {"method": "r²SCAN", "program": "dft", "energy_above_hull_meV_per_atom": 107, "magnetic_order": "none"}, "notes_on_the_results": {"notes": ["The plasma frequency is 4.87 eV in the ab plane and 4.82 along c, with a root mean square of 4.85. On their own k-mesh, these sums have 0.33 states per eV and atom at the Fermi level.", "The resistivity times λ is 14.1 × 10⁻¹⁶ Ω m² in the ab plane and 13.8 along c, with a harmonic mean of 14.0."]}, "run_times": {"this_property": ["r²SCAN single point with band energies (12 atoms, 320 k-points, bands at 54 k-points): 52 s on 4 vCPUs (Intel Xeon).", "r²SCAN single point with band energies, 22 runs (12 atoms, 320 k-points): from 29 s (bands at 161 k-points) to 1.9 min (bands at 794 k-points) on 16 vCPUs, summing to 27 min.", "BoltzTraP2, band interpolation and Boltzmann transport, 5 runs (12 atoms, 8 bands): from 8 s (54 irreducible k-points) to 44 s (2,555 irreducible k-points) on 4 vCPUs (Intel Xeon), summing to 87 s.", "BoltzTraP2, band interpolation and Boltzmann transport (12 atoms, 8 bands, 7,947 irreducible k-points): 4.3 min on 32 vCPUs (AMD EPYC).", "Together these used 9.7 vCPU-hours."]}}